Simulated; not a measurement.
{"formula": "AlVO4", "space_group": "C2/m", "property": "point defect", "of": {"defect": "O vacancy", "site": ["O", "4i", 0.1405, 0, 0.0088]}, "method": {"name": "r²SCAN supercell at one k-point, searched from several starting structures in PBEsol, corrected for its size, and set against HSE06's band edges", "program": "VASP 6.6.1, with our DFT code for the band edges and the permittivity, and pydefect 0.10.1 for the correction", "known_error": "Seven anion vacancies' levels were 0.6 eV from measured ones on average; formation energies were 0.5 eV off for Schottky and Frenkel pairs, nearly all in halides, and a like calculation of neutral oxygen vacancies was 0.8 eV off."}, "notes": ["In such a compound of V, HSE06's gap may be too wide as well as too narrow, and the levels' depths err with it. The edges' error also passes into the formation energies of charged states, and of those with a shallow or localised carrier.", "The remaining notes are on the crystal's structure and ground state.", "In our tests on thirteen oxides of pentavalent V, the gap in r²SCAN was from 13% narrower than the measured one to 30% wider, and more often wider."], "caution": "Some of these results are doubtful; see the notes after them.", "values": {"host_band_gap_eV": 3.87, "stable_charges": [2, 1, 0], "further_charges_may_be_stable": true, "transition_levels": [{"charges": "+2/+1", "above_valence_band_eV": 2.45, "below_conduction_band_eV": 1.42, "kind": "electron localised at the defect"}, {"charges": "+1/0", "above_valence_band_eV": null, "below_conduction_band_eV": null}], "formation_energy_with_fermi_level_at_valence_band_top_eV": {"+2": -3.83, "+1": -1.38, "0": null}, "formation_energy_with_fermi_level_in_mid_gap_eV": 0.04, "growth_for_these_energies": {"favours_the_defect": "most", "chemical_potentials_from_elements_at_0_K_eV": {"O": -1.82}, "in_equilibrium_with": ["solid Al₂O₃ from the Materials Project", "solid V₆O₁₃ from the Materials Project"]}, "opposite_growth": {"chemical_potentials_from_elements_at_0_K_eV": {"O": -1.1}, "in_equilibrium_with": ["O₂ gas at 1000 K and 1 bar"], "adds_to_formation_energy_eV": 0.72}, "unpaired_electrons": {"+2": 0, "+1": 1}, "capture_of_a_carrier": {"charge_before": 1, "captures": "hole", "zero_phonon_line_eV": 2.45, "relaxation_energy_eV": 0.75, "mean_phonon_energy_meV": 92, "huang_rhys_factor": 8.2, "classical_barrier_to_nonradiative_capture_eV": 0.95, "emission_peak_if_radiative_eV": 1.7, "emission_width_at_300_K_eV": 0.64}}, "structure": {"cell": {"a": 11.665, "b": 3.601, "c": 6.372, "beta": 107.87}, "sites": [["Al", "4i", 0.2053, 0, 0.3179], ["V", "4i", 0.1012, 0, 0.7386], ["O", "4i", 0.0515, 0, 0.3465], ["O", "4i", 0.1405, 0, 0.0088], ["O", "4i", 0.2616, 0, 0.6476], ["O", "4i", 0.3667, 0, 0.3027]], "relaxed_in": "r²SCAN", "starting_structure": "a calculated one from the Alexandria database"}, "ground_state": {"method": "r²SCAN", "program": "our DFT code", "energy_above_hull_meV_per_atom": 11, "magnetic_order": "none"}, "notes_on_the_results": {"notes": ["Charges from +2 to 0 were calculated, in a supercell of 96 atoms whose images lie 9.6 Å apart. There, at one mean-value k-point, away from Γ, VASP relaxed eight defect structures with PBEsol, and then, with r²SCAN, the best at each charge that the defect held. A relaxation stops, often at its first step in the second functional, once it is predicted to gain under 4 meV more in the first or 8 meV in the second, and that gain is counted. One that runs out of steps may have up to 50 meV left. The size correction (after Kumagai and Oba) uses a static permittivity of 11 to 32 by axis. Of three sites it is on the one that is lowest at a charge of +2, by 0.67 and 0.89 eV in PBEsol. Its other charges were started only there, and on another site its levels may differ. Of the four sites that O has, only three were calculated.", "Aligned by the mean electrostatic potential, HSE06's valence-band top lies 0.72 eV below r²SCAN's, and its conduction-band bottom 0.48 eV above r²SCAN's, whose gap is 2.68 eV with the supercell's settings. Unless it is said below, a deep level stays put while those edges move, so its depth changes by that edge's shift.", "At the level (+2/+1) the electron is localised on a single V (one with 6 O neighbours). Its energy is taken from the orbital that it fills, in the distorted cell with that orbital empty, since r²SCAN would spread it out, and moves with the conduction-band bottom from r²SCAN to HSE06. The level (+1/0) isn't given: a further electron may well be held like the one before it, but this method can't show how deeply. It isn't known whether the defect can turn negative.", "At a charge of +2, its nearest V (at first 1.64 Å away) moves about 0.5 Å outwards, and its nearest Al (at first 1.88 Å away) moves about 0.25 Å outwards. At a charge of +1 the defect has the localised electron. 76% of its orbital is on one V. The V's 6 bonds to O, of 1.63 to 2.58 Å, change by between −0.01 and +0.07 Å.", "At a charge of +1 the defect can capture a hole from the valence-band top, which frees 2.45 eV. The atoms then move, by 0.9 amu^½ Å in mass-weighted distance, and give 0.75 eV to phonons, so the emission peaks at 1.70 eV. Of that relaxation, 0.36 eV is the correction for the cell's size, mostly for the ions' polarisation beyond it. The motion and its forces are only those within the cell. By the forces that set off that motion, the phonons' mean energy is 92 meV, and so the Huang–Rhys factor is 8.2. That makes the band 0.62 eV wide at half its height in the cold, and 0.64 eV at 300 K. The two states' parabolas cross 0.95 eV up, which is the classical barrier to capture without light. Any error in HSE06's gap passes into these energies. Stiff modes rule the phonons' mean energy, so the Huang–Rhys factor is a lower bound. The hole is taken from its band's edge, though by this method it first traps itself in this crystal, by 0.50 eV, which would lower the zero-phonon line by as much. In our tests in GaN, this method's emission peaks were 0.15 to 0.9 eV too low.", "By this method an electron also traps itself in the perfect crystal, by 0.48 eV, so no more than the rest of its depth binds it to the defect.", "These numbers aren't settled, and are only for information. With the Fermi level at the valence-band top, the formation energy came out at 2.35 eV or less at a charge of 0. A bound isn't a run's energy, but that of the next charge with a weakly bound carrier added.", "O₂ is taken as no richer than at 1000 K and 1 bar, and all else is at 0 K. With the Fermi level less than 1.92 eV above the valence-band top its energy is below zero, so it would form until it had pushed the Fermi level back.", "The remaining notes are on the crystal's structure and ground state.", "The crystal lies 11 meV per atom above another structure of this formula, one from the Materials Project in space group P-1."]}, "run_times": {"this_property": ["Our DFT code, r²SCAN single point (12 atoms, 80 k-points): 7 s on 4 vCPUs (Intel Xeon).", "Our DFT code, HSE06 single point with band energies (12 atoms, 80 k-points, bands at 8 k-points): 76 s on 16 vCPUs (Intel Xeon).", "Our DFT code, r²SCAN single point with band energies (12 atoms, 196 k-points, bands at 4 k-points): 13 s on 4 vCPUs (Intel Xeon).", "Our DFT code, r²SCAN DFPT Γ-point phonons, permittivity and Born charges with their ground state (12 atoms, 120 k-points, further k-points of its own for the field's response): 20 s on 16 vCPUs (AMD EPYC).", "pydefect, finite-size charge corrections, 11 runs: 2 to 4 s each on 4 vCPUs, summing to 28 s.", "Its runs, timed or not, include those on the perfect crystal, and any on an element, but not those behind its hull of competing phases."]}}